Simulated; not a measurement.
{"formula": "BiMg2VO6", "space_group": "Pnma", "property": "the electronic and static permittivities, Born charges and optical vibrations at Γ", "method": {"name": "the dielectric response, starting from the crystal as relaxed in PBE+D3", "program": "our DFT code", "run_in": "PBE+D3", "as_run": ["Our DFT code calculated the response to a field and the vibrations at Γ by perturbation theory in PBE+D3, for the relaxed crystal."], "by_quantity": ["birefringence: PBE+D3, of the electrons alone, at long wavelengths; in size", "refractive index: PBE+D3, of the electrons alone, at long wavelengths"], "in_general": "Perturbation theory gives the electronic permittivity and, except in most magnets, the Born charges. Where it can't take the ground state's functional, another stands in. Harmonic vibrations give the ions' part. Against measurements, r²SCAN's electronic permittivity was typically 5% off (HSE06's 2%), at worst 31% high or 66% low, and the top frequency 3%. Across 120 crystals, r²SCAN's static permittivity was typically 4% off below 20, and 21% above. Our DFT code gives the electrons' response and force constants. A repeat uses VASP. Our own scripts take slopes where runs give only forces or Berry phases, impose symmetry and sum rules, find the modes, and apply Gonze and Lee's formulas."}, "notes": ["Our DFT code calculated the response to a field and the vibrations at Γ by perturbation theory in PBE+D3, for the relaxed crystal."], "values": {"electronic_permittivity": 4.06, "static_permittivity": 13.1, "refractive_index": 2.015, "birefringence": 0.157, "lowest_optical_vibration_at_Γ_in_cm⁻¹": 32, "highest_vibration_at_Γ_without_the_longitudinal_shift_in_cm⁻¹": 947, "highest_vibration_at_Γ_with_the_longitudinal_shift_in_cm⁻¹": 947}, "structure": {"cell": {"a": 12.21, "b": 5.472, "c": 7.936}, "sites": [["Bi", "4c", 0.0939, 0.25, 0.0142], ["Mg", "4c", 0.4055, 0.25, 0.1868], ["Mg", "4c", 0.4167, 0.25, 0.8002], ["V", "4c", 0.1979, 0.25, 0.4772], ["O", "4c", 0.2553, 0.25, 0.2826], ["O", "4c", 0.2955, 0.25, 0.6292], ["O", "8d", 0.0083, 0.503, 0.8287], ["O", "8d", 0.1167, 0.5091, 0.4923]], "relaxed_in": "PBE+D3", "starting_structure": "a calculated one from the Materials Project"}, "notes_on_the_results": {"notes": ["Electronic permittivity ε∞, with the ions held: 3.86 along a, 4.48 along b and 3.84 along c, with a mean of 4.06. Well below the gap and above the vibrations, the mean gives a refractive index of 2.015, and the birefringence is 0.157.", "Born charges in e, as means over directions, with their range over an element's sites: Bi +3.47, Mg +2.37, V +3.37, O −2.07 to −1.72.", "Static permittivity, with the ions free and the cell held: 8.90 along a, 19.9 along b and 10.4 along c, with a mean of 13.1. Of the 9.00 that the ions add to the mean, 2.60 comes from the vibration at 60 cm⁻¹ (kinetic energy 55% O, 28% Bi and 15% V), 1.22 from that at 288 cm⁻¹ (81% O and 19% Mg) and 0.76 from that at 92 cm⁻¹ (57% O, 21% V and 21% Bi). The polar vibrations' mean frequency, weighted by what each adds and taken over inverse squares, is 95 cm⁻¹.", "Optical vibrations at Γ, without the longitudinal shift, run from 32 to 947 cm⁻¹, and number 117. The lowest one's kinetic energy is 50% Bi and 38% O, and the highest one's 78% O and 21% V. With the field that a long polar wave brings, the polar vibrations reach 942 cm⁻¹ at most, so the highest frequency is still the 947 of one that isn't polar."]}, "run_times": {"this_calculation": ["Our DFT code, PBE+D3 DFPT Γ-point phonons, permittivity and Born charges with their ground state (40 atoms, 24 k-points, 128-point k-mesh for the field's response in a reduced basis): 32 min on 16 vCPUs (Intel Xeon)."]}}